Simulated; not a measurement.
{"fragment": "CH3CH(CH3)OH", "formula": "C3H8O", "covered_by": "Cl*, 6 in the cell, or 5.9 a nm²", "face": "Ru(0001)", "about": "Part of a network of reactions for the thermal atomic layer deposition of Ru on itself. The slab was cut from the crystal at rev-vdW-DF2's lattice (a = 2.711, c = 4.276 Å), and is 6.4 Å thick, with its lowest 50% of atoms held. In rev-vdW-DF2's tests of this slab with Cl, CO and an adatom, a finer k-mesh than the energies' moved an energy of adsorption by up to 0.01 eV (0.5%), a wider cell (where the site was the same) by 0.01 eV (0.6%), and more held layers by 0.07 eV (3.3%), where the percentages are of those energies' mean size.", "method": "Plane-wave PAW DFT in our DFT code. rev-vdW-DF2 made the structures and vibrations, from starts that learned potentials proposed, and r²SCAN+rVV10, optB88-vdW and RPBE are single points on those structures. optB88-vdW is close kin to rev-vdW-DF2, so their agreement shows little. RPBE has no dispersion, so it binds large fragments too weakly, to the slab and to each other. A star marks what is adsorbed. Energies are electronic, with no zero-point energy unless they say so. PET-MAD ran with D3 dispersion. The slab is Ru64, with its lowest 32 atoms held, in a cell of 1.02 nm² by 25 Å, with a dipole correction. Its k-mesh is 2×2 shifted for structures and 3×3 shifted for energies, which are extrapolated from a Gaussian smearing of 0.2 eV. Each energy had a search for lower electronic states. rev-vdW-DF2's also tested for a magnet, and the other methods have spin only where it found one. In a bond or a structure the slab's atoms are marked (s) and the layer's (l), and z is from the slab's highest atom under the layer alone. Atoms count as bonded within 1.22 times the sum of their covalent radii plus 0.1 Å, and hollows of different stacking aren't told apart. Wavenumbers are with the slab held still, so by the reduced mass the stretch of a bond to one of its atoms is too low, by up to about half where that atom is much the lighter. The layer is held still too, so the stretch of a heavy atom's bond to one of its light atoms can be several times too low. The layer's copies are spectators, and whatever the equation names is added to them. Every structure has that same count, which stay whole on the slab but are arranged anew, and its energy is taken against the layer alone, as its own search arranged it, which needn't be the lowest way. What is added can squeeze the spectators into the rest of a small cell, which can cost more than on a wide face at this coverage. Only a metal atom that is added, bare or in a complex, may bond to spectators, and not if one of its ligands is their like. Any other bond to one counts as another species, and so as another step. Whether such a layer would form, or last at a process's temperature, isn't tested here.", "the_layer_alone_in_rev-vdW-DF2": {"copies_by_their_bonds": {"Cl to 3 Ru": 4, "Cl to 2 Ru": 2}}, "known_errors": ["Against 9 binding energies of H, O and small molecules on Ru, Rh and Ir, derived from measurements, the mean absolute error was 0.33 eV (29% of the mean size) in rev-vdW-DF2, 0.49 (43%) in r²SCAN+rVV10, 0.33 (29%) in optB88-vdW and 0.29 (25%) in RPBE. In rev-vdW-DF2, all of them were too strong. RPBE's error is mostly that of NH₃ and two alkanes, which it binds too weakly or not at all. In rev-vdW-DF2, 7 differences between them of over 0.2 eV (0.61 on average) were 25% off, and 100% had the right sign. So rev-vdW-DF2 missed our pass mark (0.2 eV and 25%, with differences under 50% off and 85% right in sign). Trends between faces are barely tested. No measured case had a halogen, a precursor or a large ligand, or was on Mo or a compound.", "That check is of clean faces. Among spectators only two values were checked, water's binding among O on Ru and CO's barrier to burning among O on Rh (with 0.44 of a layer, against the measured 0.5), and the mean absolute error was 0.18 eV (20% of the mean size) in rev-vdW-DF2, 0.33 (37%) in r²SCAN+rVV10, 0.18 (21%) in optB88-vdW and 0.27 (30%) in RPBE. These are too few for a pass.", "A lower arrangement may exist. A fragment that is no step's reactant has seldom had such a start.", "Of 161 random states and tops on covered faces, a search twice as long from another seed found one lower by over 0.1 eV for 29 (18%), by 1.12 eV at most, and only a higher one for 25. It found one for 1 of the 2 that had none.", "In 14 random cases with no spin in the narrower cells, VASP's r²SCAN+rVV10 gave the saddles' heights over their two ends within 0.008 eV of this program's on average (1.0% of their mean size), and 0.04 eV at worst."], "search": "The learned potential PET-MAD relaxed 72 starts, and then 32 changes to the lowest. Another learned potential relaxed the lowest again. DFT relaxed 4 of the proposed structures.", "reaction": "CH3CH(CH3)OH(g) → CH3CH(CH3)OH*", "its_energy_eV": {"covered": {"rev-vdW-DF2": -0.97, "r²SCAN+rVV10": -1.18, "optB88-vdW": -1.15, "RPBE": 0.07, "range": "1.25 eV, 148% of their mean size (0.21 eV without RPBE)", "signs": "differ, but only by RPBE's"}, "clean": {"rev-vdW-DF2": -0.91, "r²SCAN+rVV10": -1.1, "optB88-vdW": -0.97, "RPBE": -0.02}}, "rise_from_the_clean_face_eV": {"rev-vdW-DF2": -0.06, "r²SCAN+rVV10": -0.08, "optB88-vdW": -0.19, "RPBE": 0.09, "range": "0.28 eV, 267% of their mean size (0.13 eV without RPBE)", "signs": "differ, but only by RPBE's"}, "in_rev-vdW-DF2": {"bonded": "O to 1 Ru", "bonded_on_the_clean_face": "O to 1 Ru", "bonds_to_the_slab_Å": {"O11–Ru(s)": [2.19]}, "own_bonds_Å": {"C1–C5": 1.52, "C5–C7": 1.52, "C5–O11": 1.47}, "bader_charge_e": 0.07, "bader_charges_e": {"C1": 0.02, "C5": 0.43, "C7": 0.02, "O11": -1.07}, "work_function_eV": {"the_layer_alone": 5.26, "with_it": 4.58}, "wavenumbers_cm-1": "56 69 92 102 137 189 231 238 299 379 396 505 792 892 905 917 1053 1129 1134 1247 1315 1345 1354 1370 1424 1427 1442 1449 2937 2939 2997 3002 3021 3027 3034 3539", "to_the_nearest_spectators_Å": ["H12–Cl(l) 2.35", "H6–Cl(l) 2.68", "H6–Cl(l) 2.75"], "structure_Å": "C1 0.00 0.00 4.25; H2 -0.90 0.40 4.74; H3 0.67 -0.38 5.04; H4 0.51 0.82 3.72; C5 -0.36 -1.12 3.29; H6 0.54 -1.46 2.76; C7 -1.03 -2.30 3.96; H8 -1.26 -3.09 3.23; H9 -0.37 -2.73 4.73; H10 -1.97 -2.00 4.45; O11 -1.20 -0.58 2.22; H12 -2.07 -0.31 2.57; Ru(s) -1.12 -0.66 0.03; Cl(l) -3.93 1.00 1.97; Cl(l) 2.99 -0.61 2.06; Cl(l) 1.54 -3.89 1.94"}, "run_times": ["a search for a fragment's layers with the learned potential PET-MAD (77 atoms): 969 s on 16 vCPUs (AMD EPYC).", "anneals by molecular dynamics, and relaxations with a learned potential, and not DFT (70 atoms): 92 s on one shared H100.", "relaxations with a learned potential, and not DFT, 2 runs (70 to 82 atoms): 1 s each on one shared H100.", "rev-vdW-DF2 relaxation of a slab in our DFT code, 8 runs (70 to 82 atoms): 33 to 358 s each on 16 vCPUs (AMD EPYC, Intel Xeon).", "rev-vdW-DF2 single point on a slab in our DFT code, with a search for lower electronic states, 4 runs (70 to 82 atoms): 27 to 269 s each on 16 vCPUs (AMD EPYC, Intel Xeon).", "a search for a fragment's poses with the learned potential PET-MAD (76 atoms): 499 s on 16 vCPUs (AMD EPYC).", "a search for a fragment's poses among spectators with the learned potential PET-MAD (82 atoms): 401 s on 16 vCPUs (AMD EPYC).", "r²SCAN+rVV10 single point on a slab in our DFT code, with a search for lower electronic states, 2 runs (70 to 82 atoms): 141 to 200 s each on 16 vCPUs (AMD EPYC).", "optB88-vdW single point on a slab in our DFT code, with a search for lower electronic states, 2 runs (70 to 82 atoms): 41 to 192 s each on 16 vCPUs (AMD EPYC, Intel Xeon).", "RPBE single point on a slab in our DFT code, with a search for lower electronic states, 2 runs (70 to 82 atoms): 38 to 76 s each on 16 vCPUs (AMD EPYC, Intel Xeon).", "rev-vdW-DF2 force constants of an adsorbate by finite differences in our DFT code, 2 runs (82 atoms): 601 to 2,206 s each on 16 vCPUs (AMD EPYC, Intel Xeon)."]}